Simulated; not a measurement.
{"formula": "Cs3Gd2Cl9", "space_group": "P-3m1", "property": "relaxed structure and formation energy", "method": {"name": "r²SCAN+rVV10", "program": "dft"}, "notes": ["A learned potential took the relaxation's first steps, and DFT finished it. No distortion of lower symmetry was looked for, except any that an order of spins or orbitals brings, so the crystal may be unstable against one.", "The hull is built from a list of measured and predicted phases of these elements, in the same method. Most of those were relaxed by a learned potential and then loosely by DFT, which in a few left the potential's cell as it was.", "A label such as Cs1 counts that element's sites, in the structure's order.", "The formation energy is relative to bcc Cs, ferromagnetic hcp Gd and Cl₂ molecules.", "The gap of a halide in r²SCAN+rVV10 is typically 25 to 35% too narrow, by our tests.", "r²SCAN+rVV10 can choose the wrong magnetic order, or give one to a crystal that really has none."], "caution": "Some of these results are doubtful; see the notes after them.", "structure": {"cell": {"a": 7.467, "c": 9.326}, "sites": [["Cs", "1a", 0, 0, 0], ["Cs", "2d", "1/3", "2/3", 0.3529], ["Gd", "2d", "1/3", "2/3", 0.816], ["Cl", "3e", 0.5, 0, 0], ["Cl", "6i", 0.1644, 0.8356, 0.6723]], "relaxed_in": "r²SCAN+rVV10", "before_relaxation": {"source": "a calculated one from the Open Quantum Materials Database", "space_group": "P-3m1", "cell": {"a": 7.601, "c": 9.469}, "sites": [["Cs", "1a", 0, 0, 0], ["Cs", "2d", "1/3", "2/3", 0.3578], ["Gd", "2d", "1/3", "2/3", 0.821], ["Cl", "3e", 0.5, 0, 0], ["Cl", "6i", 0.1678, 0.8322, 0.6771]]}}, "values": {"formation_energy_eV_per_atom": -2.581, "energy_above_hull_meV_per_atom": 17, "cohesive_energy_eV_per_atom": 4.2, "band_gap_eV": 4.26, "gap_is_direct": true, "least_direct_gap_eV": 4.26, "density_g_per_cm3": 3.81, "volume_Å3_per_atom": 32.16, "magnetic_order": "antiferromagnetic", "kind_of_order_is_decided_in_this_method": false, "net_moment_μB_per_formula_unit": 0.0, "dimensions_of_bonding": 3, "is_polar": false, "nearest_neighbours_Å": {"Gd–Cl": 2.56, "Cs–Cl": 3.69}, "neighbours": {"Cs1": "12 Cl (6 at 3.72 and 6 at 3.73 Å) [CsCl₁₂ cuboctahedron]", "Cs2": "12 Cl (3 at 3.69, 6 at 3.74 and 3 at 3.93 Å) [CsCl₁₂ cuboctahedron]", "Gd": "6 Cl (3 at 2.56 and 3 at 2.75 Å) [GdCl₆ octahedron, angles 85 to 95°]", "Cl1": "2 Gd at 2.75 Å (180° apart) and 4 Cs (2 at 3.73 and 2 at 3.93 Å)", "Cl2": "1 Gd at 2.56 Å and 4 Cs (1 at 3.69, 1 at 3.72 and 2 at 3.74 Å)"}, "lowest_mixture_of_other_formulas": [{"formula": "Cs2GdCl5", "space_group": "Pnma", "share_of_atoms": 0.762, "formation_energy_eV_per_atom": -2.577, "structure_is_from": "the Materials Project"}, {"formula": "CsGd2Cl7", "space_group": "Pnma", "share_of_atoms": 0.238, "formation_energy_eV_per_atom": -2.668, "structure_is_from": "the Materials Project"}], "energy_above_that_mixture_meV_per_atom": 17}, "notes_on_the_results": {"notes": ["The lowest orders that were compared lie within 1 meV per magnetic atom of each other, so in this method the crystal would order only below about 10 K, if at all, unless other pairs of spins couple more strongly.", "Through its 6 Cl, Gd shares corners with 3 Gd (Gd–Cl–Gd 180°). That count leaves out Cs.", "Another structure of this formula, one built by analogy with a form of Cs₃Y₂Cl₉, in space group R-3c, lies 16 meV per atom below the crystal. That structure has a formation energy of −2.597 eV per atom and 31.6 Å³ per atom, and is listed with 28 atoms in its primitive cell. On its own mesh of k-points, that structure's gap is 4.3 eV in r²SCAN+rVV10 (a full calculation may find another magnetic order, and a gap that differs by about 1 eV).", "The magnetic order is undecided, since the lowest states are too close to rank with confidence.", "The band gap is direct, at A."], "on_the_method": {"known_error": "On compounds with a large volume per atom in our tests, it missed measured formation enthalpies by 0.06 eV per atom and volumes by 1.7% on average. Its competing phases and elements may have used any of our builds. Put on one zero, their energies agreed within 0.13 meV per atom in nine of ten, but about one magnetic run in fifty ended in another state."}}, "run_times": {"relaxation_and_ground_state": ["The learned potential PET-OMat, first guess at the structure, which DFT may not use (14 atoms): 9 s on 4 vCPUs (AMD EPYC).", "r²SCAN+rVV10 single point, 7 runs (spin-polarised): from 16 s (14 atoms, 18 k-points) to 28 s (28 atoms, 9 k-points, light settings) on 4 vCPUs (Intel Xeon), summing to 2.4 min.", "r²SCAN+rVV10 single point, 6 runs (spin-polarised): from 11 s to 29 s (both of those: 14 atoms, 100 k-points) on 16 vCPUs (Intel Xeon), summing to 1.9 min.", "r²SCAN+rVV10 relaxation (14 atoms, 18 k-points, spin-polarised, 7 steps): 23 s on 16 vCPUs (Intel Xeon).", "r²SCAN+rVV10 single point with band energies, 2 runs (14 atoms, 100 k-points, spin-polarised): 33 s (bands at 3 k-points) and 40 s (bands at 24 k-points) on 16 vCPUs (Intel Xeon).", "Together these used 66 vCPU-minutes."]}}